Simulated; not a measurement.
{"material": "amorphous SiO₂/largely crystalline HfO₂ with an oxide layer of 50% Ba and 50% Yb", "family": "dipole layers between amorphous silica and largely crystalline hafnia", "design": {"dopant": "Ba", "codopant": "Yb", "share": 50}, "added_cations_1e14_per_cm2": {"Ba": 3.63, "Yb": 3.63}, "method": "Learned potentials made this structure. NEP89 quenched the two films, and PET-MAD relaxed them, and then, with every mass set to 25 u, melted the middle of the stack at 5000 K, held it at 3200 K for 4.5 ps, cooled it to 1400 K in 9 ps and then to 100 K, and relaxed it. r²SCAN in VASP at 420 eV (PAW, Γ point, dipole correction) then relaxed it for up to 12 steps, towards 0.12 eV/Å. Atoms tagged 0 stayed where the potentials put them, and those tagged 2 moved as one body. A threshold shift is the vacuum step of a blank, which is the same stack with a layer of HfO₂, less this stack's. The learned potential is poor for open 4f shells, so it melted Lu in place of Yb, and only the DFT relaxation tells the two apart. There Yb is trivalent, with its 4f electrons held in the core, so their levels are left out of the gap. Our DFT code has no PAW file of Eu, Gd or Yb with 4f in the core, so VASP calculated these cells. The undoped ones are our DFT code's.", "check_against_measurements": "This method missed its check: for six elements, differences between mean shifts were 0.32 V off, where 0.25 was allowed and predicting no change gives 0.44. That supports a large change's direction, and not its size. The other quantities are unchecked. No measured shift was compared for Ba. No measured shift was compared for Yb.", "limits": "There is no silicon channel, gate metal or fixed charge, and the layer was put at the interface by hand. The potentials have no explicit long-range electrostatics. PET-MAD's energies favour large dipoles more than r²SCAN's do, so it probably exaggerates differences between layers. The slab's free faces can set its gap. The melt's height is fixed by an assumed volume for each oxide, which the added thickness mostly repeats.", "note": "This is one small glass. Its step scatters from glass to glass by 0.6 to 1.2 V, depending on the layer, so only the mean of many is a prediction. A state's shares are of its weight inside VASP's PAW spheres, and another division would give other shares.", "zero_of_the_shifts": "The blank only adds HfO₂ to HfO₂, which should shift nothing, yet its vacuum step lies 0.26 ± 0.05 V from that of the stack with no layer, for an unknown cause. So the zero of these shifts is unsure by about that much, and those from the blank were mostly more negative than the measured ones.", "threshold_shift_of_all_cells_V": {"mean": -0.922, "standard_error": 0.08, "cells": 127, "mean_from_the_stack_with_no_layer": -0.654}, "r2SCAN": {"vacuum_step_hafnia_less_silica_eV": 1.561, "slab_gap_eV": 2.57, "highest_filled_state_shares": {"O": 0.93, "Si": 0.0, "Hf": 0.07, "Yb": 0.0, "Ba": 0.0}, "lowest_empty_state_shares": {"O": 0.61, "Si": 0.35, "Hf": 0.0, "Yb": 0.02, "Ba": 0.02}, "threshold_shift_V": -2.976, "largest_force_left_eV_per_angstrom": 0.417, "dopants": {"Ba": {"effective_coordination_number": 5.39, "oxygen_bond_angstrom": 2.733, "share_of_its_oxygens_on_Si": 0.43, "share_of_its_oxygens_on_Hf": 0.48}, "Yb": {"effective_coordination_number": 4.73, "oxygen_bond_angstrom": 2.164, "share_of_its_oxygens_on_Si": 0.19, "share_of_its_oxygens_on_Hf": 0.62}}, "Si_O_Si_bridges": 46, "oxygens_on_one_Si": 4, "O_O_bonds": 0}, "structure_from_the_learned_potentials": {"cell_angstrom": [10.5, 10.5, 29.0], "elements": "O O O O O Si Si O Si Si Si O Si Si O O O Si O Si Si O O Si Si Si O O O O O Si O O O O O O O O Si O O O Si O O O O O O O O Si O O O Si Si O Si Si Si O Si O Si O O O O O Hf O O O Hf O Hf O O O O O O O Hf O O O Hf Hf O O O O Hf O O O O O O Hf Hf O Hf O Hf O O Hf O O Hf Hf O O Hf O Hf O Hf O Hf O Hf O O Hf O Hf O O Hf O O O O O O O Hf Hf O Yb O Ba O O O Yb Ba O O Yb Ba Yb O O Ba O", "tags": "101011000000111100101101001100010011001110100001010111001011010010110110211222221212112212212221212111111112222111222112211211122212121221211211111111111111111111", "positions_angstrom": [[0.218, 7.456, 10.79], [6.463, 9.793, 5.086], [8.623, 6.093, 12.055], [7.145, 3.904, 5.466], [6.307, 5.15, 12.363], [9.405, 0.691, 8.847], [5.062, 9.721, 5.924], [4.737, 3.018, 6.01], [2.286, 0.317, 6.003], [1.471, 7.931, 7.272], [6.609, 5.971, 8.359], [3.157, 4.156, 7.74], [1.404, 6.342, 11.129], [9.573, 4.757, 11.901], [1.432, 8.29, 8.83], [4.266, 4.157, 13.566], [5.326, 6.929, 7.984], [5.747, 4.28, 6.201], [2.494, 7.121, 12.002], [3.699, 2.698, 7.199], [0.708, 8.874, 10.121], [4.775, 3.728, 10.774], [3.79, 0.089, 5.367], [5.258, 3.906, 12.363], [8.681, 3.822, 6.034], [6.807, 9.943, 8.353], [10.019, 9.952, 9.748], [4.28, 8.92, 11.563], [4.597, 8.189, 5.814], [6.177, 4.528, 7.752], [0.676, 4.201, 8.378], [4.092, 2.438, 10.006], [8.748, 3.639, 7.654], [8.982, 10.395, 5.146], [0.626, 5.289, 12.096], [6.876, 6.003, 9.939], [1.889, 9.407, 6.715], [8.011, 6.479, 7.638], [9.838, 2.073, 9.572], [7.77, 0.64, 8.93], [2.149, 4.247, 9.014], [4.516, 2.015, 8.418], [4.546, 0.707, 13.803], [9.978, 0.842, 7.362], [9.97, 1.032, 5.747], [5.452, 10.163, 7.463], [8.366, 7.775, 5.323], [2.513, 2.915, 9.891], [2.732, 6.909, 7.02], [1.733, 9.537, 11.175], [0.962, 0.732, 5.139], [2.445, 9.049, 13.724], [4.336, 1.222, 11.055], [2.781, 8.746, 12.225], [9.45, 2.54, 5.387], [2.49, 1.681, 6.877], [6.618, 7.762, 11.914], [7.912, 9.303, 5.664], [5.848, 9.039, 11.24], [6.32, 9.136, 9.686], [9.066, 6.73, 6.378], [7.098, 6.254, 11.514], [4.341, 6.862, 6.674], [4.889, 5.607, 5.77], [5.246, 1.074, 12.446], [9.337, 5.275, 5.696], [9.76, 3.598, 8.944], [6.357, 10.389, 12.028], [0.046, 7.358, 6.708], [2.162, 5.594, 9.91], [9.351, 4.382, 10.309], [7.828, 9.237, 7.298], [9.57, 9.418, 22.374], [6.7, 5.994, 19.962], [6.859, 9.428, 19.978], [0.183, 0.668, 22.095], [6.902, 7.667, 23.466], [5.75, 2.417, 23.905], [4.311, 2.416, 22.385], [2.942, 9.409, 23.847], [1.684, 9.786, 19.222], [0.498, 5.918, 23.911], [10.116, 2.419, 16.576], [5.751, 5.921, 23.905], [0.087, 1.36, 14.201], [3.848, 0.956, 18.06], [6.903, 4.168, 23.471], [2.941, 5.912, 23.859], [4.261, 9.725, 20.214], [0.184, 4.166, 22.098], [9.568, 2.418, 22.377], [5.246, 9.415, 18.533], [2.905, 0.666, 21.9], [5.431, 4.166, 22.089], [2.942, 2.408, 23.864], [8.558, 9.715, 14.795], [9.569, 5.918, 22.374], [4.119, 2.522, 20.168], [0.499, 2.415, 23.914], [6.841, 2.339, 19.905], [9.281, 5.928, 20.127], [3.94, 7.641, 18.349], [9.31, 2.418, 20.203], [5.363, 2.399, 18.396], [5.228, 5.997, 18.454], [2.453, 2.865, 15.527], [0.042, 9.095, 18.526], [5.432, 7.664, 22.079], [4.314, 5.914, 22.384], [2.908, 7.654, 21.899], [8.19, 2.421, 23.843], [10.244, 5.879, 17.978], [0.865, 9.34, 16.519], [9.077, 7.63, 18.064], [1.651, 7.663, 23.484], [1.649, 4.163, 23.49], [8.158, 4.168, 21.886], [6.434, 7.784, 18.127], [7.876, 7.644, 19.754], [8.158, 0.672, 21.886], [6.899, 0.668, 23.468], [4.051, 5.637, 20.19], [2.861, 0.686, 19.813], [8.19, 9.418, 23.835], [2.807, 4.133, 19.722], [1.593, 2.244, 19.58], [7.943, 0.61, 19.704], [2.906, 4.155, 21.906], [0.5, 9.415, 23.912], [4.315, 9.414, 22.377], [9.386, 9.299, 20.218], [1.651, 0.664, 23.486], [2.672, 6.551, 15.754], [0.186, 7.668, 22.09], [7.785, 4.227, 19.832], [5.751, 9.418, 23.898], [8.19, 5.921, 23.838], [5.538, 5.822, 16.332], [8.161, 7.665, 21.883], [5.259, 2.612, 16.308], [6.482, 0.605, 18.113], [5.429, 0.668, 22.083], [10.423, 2.662, 18.552], [2.679, 8.091, 16.922], [3.834, 4.262, 18.003], [9.929, 0.316, 15.881], [1.149, 7.325, 18.154], [7.472, 4.132, 15.939], [6.121, 2.473, 12.577], [6.39, 4.19, 18.296], [10.191, 5.403, 16.017], [3.81, 1.172, 15.753], [0.403, 7.518, 14.416], [9.507, 0.481, 18.219], [1.03, 4.487, 18.718], [0.504, 3.278, 14.912], [8.922, 1.009, 12.537], [3.83, 4.606, 15.703], [9.387, 3.665, 13.046], [4.273, 9.443, 16.5], [6.408, 8.376, 15.346], [8.977, 4.156, 18.199]]}, "structure_after_r2SCAN": {"cell_angstrom": [10.5, 10.5, 29.0], "elements": "O O O O O Si Si O Si Si Si O Si Si O O O Si O Si Si O O Si Si Si O O O O O Si O O O O O O O O Si O O O Si O O O O O O O O Si O O O Si Si O Si Si Si O Si O Si O O O O O Hf O O O Hf O Hf O O O O O O O Hf O O O Hf Hf O O O O Hf O O O O O O Hf Hf O Hf O Hf O O Hf O O Hf Hf O O Hf O Hf O Hf O Hf O Hf O O Hf O Hf O O Hf O O O O O O O Hf Hf O Yb O Ba O O O Yb Ba O O Yb Ba Yb O O Ba O", "tags": "101011000000111100101101001100010011001110100001010111001011010010110110211222221212112212212221212111111112222111222112211211122212121221211211111111111111111111", "positions_angstrom": [[0.226, 7.471, 10.794], [6.463, 9.793, 5.086], [8.622, 6.184, 12.001], [7.145, 3.904, 5.466], [6.335, 5.139, 12.316], [9.41, 0.707, 8.85], [5.062, 9.721, 5.924], [4.737, 3.018, 6.01], [2.286, 0.317, 6.003], [1.471, 7.931, 7.272], [6.609, 5.971, 8.359], [3.157, 4.156, 7.74], [1.417, 6.35, 11.123], [9.516, 4.816, 11.806], [1.421, 8.305, 8.823], [4.089, 4.116, 13.155], [5.326, 6.929, 7.984], [5.747, 4.28, 6.201], [2.524, 7.13, 11.949], [3.699, 2.698, 7.199], [0.724, 8.89, 10.136], [4.911, 3.758, 10.547], [3.79, 0.089, 5.367], [5.277, 3.908, 12.163], [8.681, 3.822, 6.034], [6.807, 9.943, 8.353], [10.043, 9.975, 9.733], [4.269, 8.939, 11.479], [4.597, 8.189, 5.814], [6.177, 4.528, 7.752], [0.676, 4.201, 8.378], [4.105, 2.474, 9.956], [8.748, 3.639, 7.654], [8.982, 10.395, 5.146], [0.593, 5.27, 12.029], [6.87, 6.042, 9.925], [1.889, 9.407, 6.715], [8.011, 6.479, 7.638], [9.835, 2.104, 9.556], [7.773, 0.644, 8.92], [2.15, 4.265, 9.015], [4.516, 2.015, 8.418], [4.537, 0.617, 13.568], [9.978, 0.842, 7.362], [9.97, 1.032, 5.747], [5.452, 10.163, 7.463], [8.366, 7.775, 5.323], [2.526, 2.95, 9.898], [2.732, 6.909, 7.02], [1.738, 9.541, 11.198], [0.962, 0.732, 5.139], [2.505, 9.007, 13.746], [4.339, 1.244, 10.954], [2.809, 8.743, 12.232], [9.45, 2.54, 5.387], [2.49, 1.681, 6.877], [6.574, 7.777, 11.899], [7.912, 9.303, 5.664], [5.837, 9.045, 11.184], [6.336, 9.075, 9.633], [9.066, 6.73, 6.378], [7.082, 6.29, 11.499], [4.341, 6.862, 6.674], [4.889, 5.607, 5.77], [5.284, 1.091, 12.298], [9.337, 5.275, 5.696], [9.757, 3.624, 8.929], [6.389, 10.423, 11.852], [0.046, 7.358, 6.708], [2.155, 5.626, 9.874], [9.3, 4.48, 10.212], [7.828, 9.237, 7.298], [9.512, 9.457, 21.777], [6.654, 6.04, 19.391], [6.777, 9.474, 19.414], [0.124, 0.707, 21.498], [6.843, 7.706, 22.868], [5.692, 2.457, 23.307], [4.252, 2.455, 21.788], [2.884, 9.448, 23.25], [1.524, 9.788, 18.94], [0.44, 5.957, 23.313], [9.976, 2.531, 16.034], [5.692, 5.96, 23.307], [0.2, 1.462, 13.727], [3.818, 0.913, 17.564], [6.844, 4.207, 22.873], [2.882, 5.951, 23.261], [4.165, 9.741, 19.647], [0.125, 4.205, 21.501], [9.509, 2.457, 21.78], [5.158, 9.457, 17.997], [2.847, 0.705, 21.302], [5.372, 4.205, 21.491], [2.883, 2.447, 23.266], [8.805, 9.656, 14.215], [9.51, 5.957, 21.776], [4.049, 2.553, 19.605], [0.44, 2.454, 23.317], [6.807, 2.367, 19.341], [9.229, 5.998, 19.529], [3.856, 7.652, 17.7], [9.27, 2.45, 19.625], [5.318, 2.415, 17.894], [5.157, 6.042, 17.93], [2.376, 2.93, 15.176], [0.02, 9.143, 17.988], [5.374, 7.703, 21.482], [4.255, 5.953, 21.787], [2.85, 7.693, 21.302], [8.131, 2.46, 23.245], [10.162, 5.947, 17.503], [0.949, 9.542, 16.069], [9.014, 7.704, 17.5], [1.592, 7.702, 22.886], [1.59, 4.202, 22.893], [8.1, 4.207, 21.288], [6.358, 7.82, 17.6], [7.803, 7.709, 19.192], [8.1, 0.711, 21.288], [6.841, 0.707, 22.871], [3.983, 5.683, 19.613], [2.761, 0.706, 19.277], [8.131, 9.457, 23.238], [2.741, 4.167, 19.168], [1.578, 2.275, 18.855], [7.898, 0.627, 19.134], [2.847, 4.194, 21.309], [0.441, 9.454, 23.314], [4.257, 9.453, 21.779], [9.287, 9.347, 19.625], [1.592, 0.703, 22.889], [2.584, 6.465, 15.192], [0.128, 7.707, 21.492], [7.7, 4.269, 19.271], [5.692, 9.457, 23.3], [8.132, 5.961, 23.24], [5.511, 5.862, 15.797], [8.102, 7.705, 21.285], [5.16, 2.615, 15.828], [6.437, 0.632, 17.566], [5.37, 0.707, 21.486], [10.354, 2.748, 18.006], [2.675, 8.111, 16.202], [3.767, 4.312, 17.476], [9.99, 0.428, 15.413], [1.068, 7.399, 17.412], [7.428, 4.103, 15.437], [6.141, 2.494, 12.437], [6.296, 4.212, 17.773], [10.039, 5.478, 15.512], [3.658, 1.18, 15.391], [0.045, 7.617, 14.18], [9.48, 0.524, 17.649], [0.945, 4.568, 18.23], [0.511, 3.406, 14.48], [8.912, 1.034, 12.262], [3.779, 4.622, 15.287], [9.223, 3.693, 12.865], [4.304, 9.459, 15.978], [6.436, 8.337, 15.021], [8.9, 4.223, 17.66]]}, "run_times": ["melt and quench of 2 cells with the learned potential PET-MAD, 64 runs (162 atoms): 2,030 to 5,521 s each on 4 vCPUs (AMD EPYC, Intel Xeon).", "r²SCAN relaxation in VASP, 128 runs (162 atoms): 865 to 6,816 s each on 16 vCPUs (AMD EPYC, Intel Xeon).", "HSE06 single point in VASP, 4 runs (162 atoms): 1,138 to 2,024 s each on 16 vCPUs (AMD EPYC, Intel Xeon)."]}